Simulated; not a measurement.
{"material": "amorphous SiO₂/largely crystalline HfO₂ with an oxide layer of 50% Ca and 50% V", "family": "dipole layers between amorphous silica and largely crystalline hafnia", "design": {"dopant": "V", "codopant": "Ca", "share": 50}, "added_cations_1e14_per_cm2": {"Ca": 3.63, "V": 3.63}, "method": "Learned potentials made this structure. NEP89 quenched the two films, and PET-MAD relaxed them, and then, with every mass set to 25 u, melted the middle of the stack at 5000 K, held it at 3200 K for 4.5 ps, cooled it to 1400 K in 9 ps and then to 100 K, and relaxed it. r²SCAN at 500 eV (PAW, Γ point, dipole correction) then relaxed it for up to 12 steps, towards 0.12 eV/Å. Atoms tagged 0 stayed where the potentials put them, and those tagged 2 moved as one body. The undoped stacks' and crystalline oxides' values were calculated beforehand in the DFT code, with the same PAW files. A threshold shift is the vacuum step of a blank, which is the same stack with a layer of HfO₂, less this stack's.", "check_against_measurements": "This method missed its check: for six elements, differences between mean shifts were 0.32 V off, where 0.25 was allowed and predicting no change gives 0.44. That supports a large change's direction, and not its size. The other quantities are unchecked. No measured shift was compared for Ca. No measured shift was compared for V.", "limits": "There is no silicon channel, gate metal or fixed charge, and the layer was put at the interface by hand. The potentials have no explicit long-range electrostatics. PET-MAD's energies favour large dipoles more than r²SCAN's do, so it probably exaggerates differences between layers. The slab's free faces can set its gap. The melt's height is fixed by an assumed volume for each oxide, which the added thickness mostly repeats.", "note": "This is one small glass. Its step scatters from glass to glass by 0.6 to 1.2 V, depending on the layer, so only the mean of many is a prediction. A state's shares are as the DFT code divides it among the atoms, and another division would give other shares.", "zero_of_the_shifts": "The blank only adds HfO₂ to HfO₂, which should shift nothing, yet its vacuum step lies 0.26 ± 0.05 V from that of the stack with no layer, for an unknown cause. So the zero of these shifts is unsure by about that much, and those from the blank were mostly more negative than the measured ones.", "threshold_shift_of_all_cells_V": {"mean": -0.454, "standard_error": 0.074, "cells": 126, "mean_from_the_stack_with_no_layer": -0.197}, "r2SCAN": {"vacuum_step_hafnia_less_silica_eV": -1.339, "slab_gap_eV": 2.293, "highest_filled_state_shares": {"Si": 0.05, "O": 0.95, "Hf": 0.0, "Ca": 0.0, "V": 0.0}, "lowest_empty_state_shares": {"Si": 0.0, "O": 0.27, "Hf": 0.02, "Ca": 0.01, "V": 0.71}, "threshold_shift_V": -0.205, "largest_force_left_eV_per_angstrom": 0.117, "dopants": {"Ca": {"effective_coordination_number": 5.04, "oxygen_bond_angstrom": 2.338, "share_of_its_oxygens_on_Si": 0.24, "share_of_its_oxygens_on_Hf": 0.48}, "V": {"effective_coordination_number": 3.72, "oxygen_bond_angstrom": 1.708, "share_of_its_oxygens_on_Si": 0.12, "share_of_its_oxygens_on_Hf": 0.44}}, "Si_O_Si_bridges": 47, "oxygens_on_one_Si": 3, "O_O_bonds": 0}, "structure_from_the_learned_potentials": {"cell_angstrom": [10.5, 10.5, 29.0], "elements": "Si O Si Si Si O O O O Si O O Si O O O O O Si O O Si O O Si Si O Si O Si O O O O Si O O Si O Si O O O Si Si O Si Si Si O Si O O O Si O O O O O O O O Si O O O O O Si O O Hf O Hf O O O O O O Hf O O O Hf Hf O Hf O O Hf Hf Hf O O Hf O Hf O O Hf Hf Hf O Hf O O O Hf O O Hf Hf Hf O O O O O O Hf O O Hf O O O O O O O O O O Hf O O Hf Hf O O O O O Ca O Ca O O O O O Ca V O Ca V O V O O O O O V", "tags": "0000100111000100000111001101100111011011100001101100001110011011110010002212121222122121222221112111211221222211221221211221112222211111121111111111111111111111111111", "positions_angstrom": [[8.664, 9.329, 6.142], [10.185, 8.838, 6.081], [7.684, 6.596, 5.995], [7.259, 2.282, 8.421], [7.655, 8.836, 11.605], [2.057, 10.131, 6.063], [5.978, 1.662, 7.627], [2.721, 5.432, 11.186], [4.404, 7.196, 11.976], [2.684, 2.221, 9.228], [9.453, 3.037, 5.148], [3.985, 9.291, 7.538], [4.941, 5.082, 6.168], [10.121, 10.37, 9.72], [10.035, 4.465, 7.397], [1.264, 8.725, 8.127], [8.048, 9.364, 7.662], [1.68, 3.224, 8.194], [7.469, 8.053, 8.461], [3.885, 9.794, 12.426], [3.64, 7.261, 9.43], [3.491, 10.27, 10.892], [6.226, 5.941, 5.652], [8.746, 0.332, 5.532], [5.114, 4.318, 9.065], [3.958, 6.337, 10.721], [8.416, 2.32, 7.306], [9.052, 0.748, 10.58], [3.927, 3.325, 9.29], [5.539, 1.998, 6.081], [4.389, 0.881, 5.811], [0.361, 6.287, 12.13], [10.45, 7.837, 10.115], [7.949, 1.572, 9.697], [3.386, 0.126, 6.852], [1.374, 2.118, 10.269], [0.537, 4.981, 9.858], [2.026, 5.938, 6.016], [8.117, 10.366, 11.562], [4.764, 8.493, 12.858], [6.636, 3.65, 9.104], [6.88, 1.986, 5.159], [7.811, 8.13, 5.394], [4.512, 8.522, 8.839], [0.859, 4.606, 8.311], [9.759, 1.807, 11.593], [0.844, 2.203, 11.76], [1.22, 8.806, 6.505], [1.164, 5.083, 11.346], [5.213, 5.312, 10.376], [9.922, 4.499, 5.768], [8.8, 5.603, 5.373], [1.813, 5.718, 7.616], [5.887, 7.891, 8.321], [9.643, 6.925, 11.186], [0.944, 3.758, 12.239], [6.364, 8.708, 12.556], [4.932, 5.23, 7.772], [3.539, 5.602, 5.55], [2.038, 9.562, 10.505], [3.56, 1.305, 10.554], [0.9, 5.006, 5.252], [4.707, 9.534, 10.06], [0.743, 9.156, 9.606], [7.645, 8.292, 10.064], [8.906, 7.982, 12.27], [4.967, 3.49, 5.857], [1.839, 7.519, 5.762], [0.471, 0.944, 15.522], [8.409, 1.913, 5.734], [7.998, 6.759, 7.609], [3.024, 1.074, 8.096], [6.21, 5.319, 22.326], [7.322, 3.569, 22.036], [4.534, 10.477, 19.762], [10.044, 0.066, 21.838], [8.623, 5.696, 14.459], [7.653, 1.82, 23.85], [5.946, 1.732, 20.242], [4.844, 1.816, 23.802], [10.042, 3.562, 21.834], [3.546, 0.066, 23.425], [0.777, 8.713, 20.238], [2.074, 0.065, 22.033], [7.324, 0.071, 22.036], [9.572, 2.005, 16.612], [0.959, 1.816, 22.315], [6.026, 5.288, 20.146], [0.96, 8.816, 22.317], [2.402, 8.817, 23.847], [2.401, 1.819, 23.841], [8.798, 3.566, 23.423], [0.96, 5.315, 22.316], [9.729, 3.347, 19.643], [5.766, 0.199, 18.175], [3.55, 8.566, 19.729], [6.211, 8.82, 22.324], [9.697, 8.787, 15.979], [9.645, 6.972, 19.506], [8.715, 5.116, 19.82], [4.794, 0.069, 21.842], [4.381, 3.699, 19.697], [2.115, 7.206, 19.32], [8.798, 0.068, 23.425], [7.655, 5.317, 23.852], [9.933, 10.368, 19.754], [10.096, 1.817, 23.794], [4.845, 5.318, 23.8], [2.073, 7.066, 22.034], [6.208, 1.819, 22.325], [3.428, 1.799, 20.076], [6.683, 4.771, 16.201], [3.547, 7.065, 23.426], [3.544, 3.566, 23.425], [7.015, 1.795, 18.539], [10.041, 7.065, 21.834], [4.844, 8.816, 23.797], [8.605, 6.62, 17.821], [2.401, 5.316, 23.846], [8.676, 1.6, 19.814], [8.755, 3.023, 15.176], [8.8, 7.067, 23.425], [7.654, 8.823, 23.851], [0.73, 1.816, 20.204], [2.047, 1.775, 18.588], [3.104, 3.397, 18.129], [4.793, 7.067, 21.841], [10.096, 5.314, 23.791], [4.793, 3.566, 21.842], [2.073, 3.568, 22.029], [10.096, 8.812, 23.793], [5.772, 3.478, 18.276], [5.992, 8.931, 20.246], [8.757, 8.865, 19.36], [0.56, 0.117, 18.077], [0.923, 9.062, 16.7], [0.817, 5.731, 20.054], [7.322, 7.07, 22.041], [5.132, 7.161, 19.72], [7.225, 5.238, 18.227], [6.717, 4.03, 13.494], [6.04, 6.906, 18.011], [3.559, 5.768, 19.472], [0.347, 2.913, 17.939], [3.336, 5.767, 15.536], [4.402, 3.831, 16.242], [3.296, 0.259, 17.986], [7.611, 8.736, 17.266], [1.537, 1.27, 12.918], [2.969, 10.486, 15.398], [5.629, 9.539, 15.994], [4.388, 8.06, 14.373], [0.605, 7.53, 18.013], [7.289, 4.31, 11.348], [1.968, 1.214, 14.668], [8.61, 5.823, 10.772], [9.998, 7.352, 14.256], [4.634, 0.199, 16.55], [8.358, 3.338, 17.972], [3.175, 7.386, 15.514], [2.575, 2.641, 15.131], [2.966, 7.941, 17.152], [8.265, 0.715, 17.272], [1.594, 7.886, 14.986], [5.171, 1.661, 16.023], [7.677, 4.388, 14.819]]}, "structure_after_r2SCAN": {"cell_angstrom": [10.5, 10.5, 29.0], "elements": "Si O Si Si Si O O O O Si O O Si O O O O O Si O O Si O O Si Si O Si O Si O O O O Si O O Si O Si O O O Si Si O Si Si Si O Si O O O Si O O O O O O O O Si O O O O O Si O O Hf O Hf O O O O O O Hf O O O Hf Hf O Hf O O Hf Hf Hf O O Hf O Hf O O Hf Hf Hf O Hf O O O Hf O O Hf Hf Hf O O O O O O Hf O O Hf O O O O O O O O O O Hf O O Hf Hf O O O O O Ca O Ca O O O O O Ca V O Ca V O V O O O O O V", "tags": "0000100111000100000111001101100111011011100001101100001110011011110010002212121222122121222221112111211221222211221221211221112222211111121111111111111111111111111111", "positions_angstrom": [[8.664, 9.329, 6.142], [10.185, 8.838, 6.081], [7.684, 6.596, 5.995], [7.259, 2.282, 8.421], [7.7, 8.874, 11.576], [2.057, 10.131, 6.063], [5.978, 1.662, 7.627], [2.752, 5.438, 11.209], [4.414, 7.229, 11.999], [2.696, 2.236, 9.217], [9.453, 3.037, 5.148], [3.985, 9.291, 7.538], [4.941, 5.082, 6.168], [10.146, 10.407, 9.699], [10.035, 4.465, 7.397], [1.264, 8.725, 8.127], [8.048, 9.364, 7.662], [1.68, 3.224, 8.194], [7.469, 8.053, 8.461], [3.909, 9.838, 12.394], [3.642, 7.274, 9.452], [3.501, 10.294, 10.867], [6.226, 5.941, 5.652], [8.746, 0.332, 5.532], [5.115, 4.337, 9.07], [3.978, 6.359, 10.745], [8.416, 2.32, 7.306], [9.085, 0.785, 10.564], [3.928, 3.35, 9.294], [5.539, 1.998, 6.081], [4.389, 0.881, 5.811], [0.415, 6.353, 12.116], [10.461, 7.871, 10.109], [7.969, 1.602, 9.696], [3.386, 0.126, 6.852], [1.394, 2.153, 10.259], [0.561, 5.004, 9.856], [2.026, 5.938, 6.016], [8.154, 10.403, 11.541], [4.818, 8.562, 12.818], [6.634, 3.658, 9.09], [6.88, 1.986, 5.159], [7.811, 8.13, 5.394], [4.512, 8.522, 8.839], [0.859, 4.606, 8.311], [9.786, 1.839, 11.583], [0.861, 2.262, 11.74], [1.22, 8.806, 6.505], [1.186, 5.124, 11.343], [5.23, 5.336, 10.378], [9.922, 4.499, 5.768], [8.8, 5.603, 5.373], [1.813, 5.718, 7.616], [5.887, 7.891, 8.321], [9.674, 6.962, 11.19], [0.93, 3.809, 12.237], [6.404, 8.753, 12.507], [4.932, 5.23, 7.772], [3.539, 5.602, 5.55], [2.049, 9.585, 10.495], [3.573, 1.329, 10.53], [0.9, 5.006, 5.252], [4.717, 9.554, 10.041], [0.755, 9.18, 9.597], [7.664, 8.301, 10.054], [8.957, 8.047, 12.247], [4.967, 3.49, 5.857], [1.839, 7.519, 5.762], [0.712, 1.172, 15.51], [8.409, 1.913, 5.734], [7.998, 6.759, 7.609], [3.024, 1.074, 8.096], [6.385, 5.686, 22.17], [7.497, 3.936, 21.88], [4.721, 10.818, 19.606], [10.218, 0.434, 21.682], [8.701, 5.936, 14.227], [7.827, 2.187, 23.694], [6.128, 2.1, 20.079], [5.018, 2.184, 23.646], [10.217, 3.929, 21.678], [3.721, 0.434, 23.269], [0.937, 9.074, 20.094], [2.249, 0.433, 21.877], [7.498, 0.438, 21.88], [9.767, 2.343, 16.476], [1.133, 2.183, 22.159], [6.205, 5.65, 19.986], [1.135, 9.184, 22.162], [2.576, 9.185, 23.691], [2.576, 2.186, 23.685], [8.973, 3.934, 23.267], [1.135, 5.682, 22.16], [9.926, 3.715, 19.488], [5.985, 0.527, 18.023], [3.719, 8.93, 19.582], [6.386, 9.188, 22.168], [9.792, 9.109, 15.867], [9.804, 7.335, 19.361], [8.882, 5.47, 19.662], [4.969, 0.436, 21.686], [4.564, 4.051, 19.547], [2.279, 7.562, 19.207], [8.972, 0.436, 23.269], [7.829, 5.685, 23.696], [10.091, 10.734, 19.619], [10.27, 2.185, 23.638], [5.019, 5.685, 23.644], [2.247, 7.434, 21.878], [6.382, 2.187, 22.169], [3.603, 2.146, 19.932], [6.85, 5.078, 16.067], [3.721, 7.433, 23.27], [3.719, 3.934, 23.269], [7.202, 2.154, 18.389], [10.216, 7.433, 21.678], [5.019, 9.183, 23.641], [8.763, 6.983, 17.67], [2.576, 5.684, 23.69], [8.857, 1.976, 19.675], [8.939, 3.316, 15.014], [8.975, 7.434, 23.27], [7.829, 9.19, 23.695], [0.912, 2.193, 20.054], [2.24, 2.12, 18.446], [3.287, 3.746, 17.981], [4.968, 7.434, 21.685], [10.271, 5.682, 23.635], [4.968, 3.934, 21.686], [2.248, 3.936, 21.873], [10.271, 9.179, 23.638], [5.946, 3.826, 18.122], [6.166, 9.28, 20.079], [8.928, 9.226, 19.224], [0.77, 0.44, 17.988], [1.004, 9.406, 16.579], [0.977, 6.073, 19.916], [7.497, 7.437, 21.885], [5.305, 7.511, 19.565], [7.401, 5.587, 18.081], [6.756, 4.201, 13.436], [6.196, 7.245, 17.85], [3.726, 6.119, 19.349], [0.542, 3.248, 17.786], [3.313, 6.025, 15.519], [4.559, 4.154, 16.077], [3.523, 0.634, 17.81], [7.732, 9.106, 17.147], [1.616, 1.35, 12.864], [3.252, 10.812, 15.231], [5.851, 9.892, 15.813], [4.534, 8.212, 14.37], [0.76, 7.871, 17.89], [7.321, 4.326, 11.303], [2.162, 1.469, 14.569], [8.644, 5.858, 10.784], [10.11, 7.584, 14.228], [4.861, 0.548, 16.39], [8.553, 3.69, 17.812], [3.248, 7.651, 15.465], [2.728, 2.94, 14.94], [3.132, 8.263, 17.066], [8.48, 1.06, 17.154], [1.698, 8.234, 14.902], [5.392, 2.015, 15.873], [7.794, 4.632, 14.68]]}, "run_times": ["melt and quench of 2 cells with the learned potential PET-MAD, 64 runs (166 atoms): 2,355 to 5,177 s each on 4 vCPUs (AMD EPYC, Intel Xeon).", "r²SCAN relaxation, 128 runs (166 atoms): 123 to 894 s each on 16 vCPUs (AMD EPYC, Intel Xeon).", "HSE06 single point, 4 runs (166 atoms): 862 to 1,132 s each on 16 vCPUs (Intel Xeon)."]}